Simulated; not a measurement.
{"formula": "LiPbBiCl6", "space_group": "P-31c", "property": "electric field gradients and quadrupole couplings", "method": {"name": "r²SCAN+rVV10", "program": "dft", "known_error": "In our tests on 74 crystals, 83 quadrupole couplings of various elements lay typically 10% from the measured ones, and within 25% four times in five, though small ones can be far off."}, "notes": ["The gradients are for atoms at rest. Vzz is the tensor's principal value of largest size. A coupling is the size of eQVzz/h, for the isotope's tabulated quadrupole moment Q (Stone, IAEA, INDC(NDS)-0833, 2021, and for Bi arXiv:2503.19488). The gradients are calculated with harder PAW data than usual, which can change the gradients at elements other than Bi by about a tenth.", "Spin–orbit coupling is left out, which can move the gradients at and beside Pb and Bi. In our tests it moved some heavy elements' by next to nothing, and Bi's in Bi₂Se₃ by over half.", "The remaining notes are on the crystal's structure and ground state.", "Without spin–orbit coupling, the gap in r²SCAN+rVV10 of a compound of Pb, Bi or Po can be far wider than the real one, as it is in PbTe and Bi₂Te₃.", "With spin–orbit coupling a gap in r²SCAN+rVV10 is usually too narrow, so it needn't be nearer the real one than the gap without."], "values": {"sites": {"Li": {"Vzz_1e21_V_per_m2": -0.012, "asymmetry": 0.0, "isotope": "7Li", "quadrupole_coupling_size_MHz": 0.011, "highest_NQR_line_MHz": 0.006}, "Pb": {"Vzz_1e21_V_per_m2": 0.25, "asymmetry": 0.0}, "Bi": {"Vzz_1e21_V_per_m2": 3.07, "asymmetry": 0.0, "Vzz_axis": "along c", "isotope": "209Bi", "quadrupole_coupling_size_MHz": 31.3, "highest_NQR_line_MHz": 5.22}, "Cl": {"Vzz_1e21_V_per_m2": 9.36, "asymmetry": 0.75, "isotope": "35Cl", "quadrupole_coupling_size_MHz": 18.5, "highest_NQR_line_MHz": 10.1}}}, "structure": {"cell": {"a": 6.731, "c": 12.445}, "sites": [["Li", "2c", "1/3", "2/3", 0.25], ["Pb", "2b", 0, 0, 0], ["Bi", "2d", "2/3", "1/3", 0.25], ["Cl", "12i", 0.0174, 0.3645, 0.1298]], "relaxed_in": "r²SCAN+rVV10", "starting_structure": "a calculated one from the Alexandria database"}, "ground_state": {"method": "r²SCAN+rVV10", "program": "dft", "energy_above_hull_meV_per_atom": 25, "magnetic_order": "none"}, "notes_on_the_results": {"notes": ["By Löwdin's projections, Bi's p orbital along the axis of Vzz holds 0.59 electrons, and the two across it 0.61 each on average. These counts move charge from anions to cations, so they compare only between sites with like neighbours, and to about 0.03 electron. In our tests an imbalance of under 0.2 electron followed the gradient poorly."]}, "run_times": {"this_property": ["r²SCAN+rVV10 single point with electric field gradients (18 atoms, 108 k-points, 800 eV cutoff): 17 s on 16 vCPUs (AMD EPYC).", "r²SCAN+rVV10 single point (18 atoms, 108 k-points): 20 s on 16 vCPUs (AMD EPYC).", "Together these used 9.9 vCPU-minutes."]}}